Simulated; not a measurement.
{"conductor": "TiSi2 (C49)", "space_group": "Cmcm (63)", "shape": "a free-standing wire along [001]", "atoms_in_the_bare_cut's_repeat": "Ti2Si4", "nominal_diameter_nm_at_r²SCAN's_lattice": 0.55, "series": ["The wires of TiSi2 (C49) along [001]"], "about": "The ballistic conductance counts the channels that are open along the current, with the atoms at rest. It's the most that this perfect periodic structure could pass, with ideal contacts, and isn't a resistivity: a real line conducts far less once it's longer than a mean free path, and roughness can scatter its surface's states most.", "method": "Plane-wave PAW DFT in VASP, in r²SCAN, PBEsol and RPBE, at 450 eV, with the datasets Si and Ti_pv, about 11 Å of vacuum and no dipole correction. The structure is r²SCAN's, and in PBEsol and RPBE it's scaled evenly to that method's own bulk volume, without being relaxed again. The self-consistent run, which gives the work function, has a Gaussian smearing of 0.06 eV, and k-points that span 60 Å or more. In its fixed potential we took the bands and their slopes at 88 k-points in r²SCAN, on a mesh that is 8 times as fine near the Fermi level. Our own script then continued each level linearly across its cell of that mesh, found the chemical potential at 300 K, and averaged the number of open channels over the electrons' energies. The bulk's values are calculated likewise, along the same direction. The nominal diameter and cross-section are those of a cylinder that holds the conductor's atoms at the bulk's mean volume for an atom. The excess energy is at 0 K, over as much of the bulk crystal as its atoms make. 1 fΩ m² is 10⁻¹⁵ Ω m², and one quantum is 77.5 µS.", "structure_found_by": "Of the round cuts of about this diameter through the crystal, we took the one that breaks the fewest bonds for its girth and keeps near the formula, by a count of bonds and not by DFT. It keeps r²SCAN's bulk lattice along its axis, in the shortest repeat. PBEsol relaxed all its atoms, both as cut and from a shaken start with no symmetry. The shaken one ended no lower, to within 4 meV, so r²SCAN then relaxed the other. Longer repeats and other packings weren't searched, so it needn't be the lowest form, and a real wire might reconstruct or break up. r²SCAN's relaxation has 0.1 eV of smearing, and k-points that span 80 Å or more. With those it also tried a start with parallel moments and one with mixed signs. The cell is 0.245 eV lower with moments, so it was relaxed again with them, and the other methods start from those. Each method's final run also started from larger moments, whose state is taken, with no further relaxation, if it's over 3 meV lower. r²SCAN was also searched again with its final run's settings, from parallel and mixed moments, and the lowest settled state is taken if it's over 3 meV lower, in that method alone and with no further relaxation. Another magnetic order may be lower still.", "tests": "Our sums gave free electrons' exact conductance within 1% in one, two and three dimensions, but they can miscount at a node or a small gap, usually upwards, unless the mesh there is very fine. Several metals' bulk conductances are within about 1% of those that a second code, our DFT code, gave by another method, and CoSi's and CuAl2's within 3%. A finer mesh moved most tested bulks' by at most about 1%. In six wires, of Cu, Ru, Mo, NiAl, CoSi and NbAs, a cutoff of 600 eV, 5 Å more vacuum or denser k-points in the self-consistent run moved r²SCAN's conductance by at most 1.3%, its excess energy by 0.2% and its work function by 0.09 eV (2%). Two other settings matter more. ", "lab_check": "The conductance hasn't been checked against measurements. The work functions missed our check, on 24 clean faces of ten elements, in films of 1.5 nm or more, against Derry, Kern and Worth's recommended values (as arXiv:1902.07811 quotes them). On average r²SCAN's were 0.28 eV (5.9%) off, PBEsol's 0.20 eV (4.2%) and RPBE's 0.41 eV (8.7%), mostly too low, where our mark was 5%. Their changes between faces were 38 to 43% off, against a mark of 35%, though about 89% had the right sign.", "doubts": ["Some of these results are doubtful; see the notes after them."], "results": {"r²SCAN": {"ballistic_conductance_along": {"[001]": {"in_quanta_of_2e2_over_h": 2.43, "per_area_of_the_cross_section_per_fOhm_m2": 0.79, "the_bulk's_per_fOhm_m2": 0.375, "over_the_bulk's": 2.11, "quanta_with_the_chemical_potential_shifted_by_eV": {"-0.2": 2.67, "-0.1": 2.5, "+0.1": 1.73, "+0.2": 1.5}, "percent_in_the_up_spin": 79, "conductivity_over_the_bulk's_if_all_states_had_one_lifetime": 1.86}}, "density_of_states_at_the_chemical_potential_per_eV_and_atom_of_the_conductor": 0.512, "the_bulk's_density_of_states": 0.249, "work_function_eV": 4.62, "excess_energy_eV_per_atom": 1.112, "excess_energy_per_nominal_surface_J_m2": 1.73, "moments_in_the_atoms'_spheres_muB": {"least": -0.03, "most": 0.71, "sum": 1.3}}, "PBEsol": {"lengths_scaled_by": 0.994, "ballistic_conductance_along": {"[001]": {"in_quanta_of_2e2_over_h": 2.51, "per_area_of_the_cross_section_per_fOhm_m2": 0.824, "the_bulk's_per_fOhm_m2": 0.383, "over_the_bulk's": 2.15, "quanta_with_the_chemical_potential_shifted_by_eV": {"-0.2": 2.55, "-0.1": 2.9, "+0.1": 2.01, "+0.2": 1.97}, "percent_in_the_up_spin": 80, "conductivity_over_the_bulk's_if_all_states_had_one_lifetime": 1.92}}, "density_of_states_at_the_chemical_potential_per_eV_and_atom_of_the_conductor": 0.584, "the_bulk's_density_of_states": 0.263, "work_function_eV": 4.5, "excess_energy_eV_per_atom": 1.246, "excess_energy_per_nominal_surface_J_m2": 1.96, "moments_in_the_atoms'_spheres_muB": {"least": -0.01, "most": 0.6, "sum": 1.16}}, "RPBE": {"lengths_scaled_by": 1.0098, "ballistic_conductance_along": {"[001]": {"in_quanta_of_2e2_over_h": 2.49, "per_area_of_the_cross_section_per_fOhm_m2": 0.793, "the_bulk's_per_fOhm_m2": 0.366, "over_the_bulk's": 2.17, "quanta_with_the_chemical_potential_shifted_by_eV": {"-0.2": 2.57, "-0.1": 2.83, "+0.1": 1.92, "+0.2": 1.52}, "percent_in_the_up_spin": 80, "conductivity_over_the_bulk's_if_all_states_had_one_lifetime": 1.9}}, "density_of_states_at_the_chemical_potential_per_eV_and_atom_of_the_conductor": 0.592, "the_bulk's_density_of_states": 0.27, "work_function_eV": 4.43, "excess_energy_eV_per_atom": 0.972, "excess_energy_per_nominal_surface_J_m2": 1.48, "moments_in_the_atoms'_spheres_muB": {"least": -0.01, "most": 0.64, "sum": 1.24}}}, "agreement_on_the_conductance_per_area": {"[001]": {"range_across_methods_as_percent_of_their_mean": 4, "it_is": "above the bulk's in every method"}}, "inside_the_wire": {"about": "In r²SCAN. The shares of the conductance along [001] weigh each state by its projections on the atoms' spheres, which favour d orbitals.", "a_bond_joins_atoms_of_the_ideal_cut_within_A": 3.1, "percent_of_the_bulk's_bonds_lost": 38, "mean_change_in_a_bond's_length_percent": -0.6, "widest_distance_across_between_nuclei_A": 4.1, "percent_of_atoms_that_lost_a_bond": 100, "percent_of_the_conductance_on_those": 100}, "structure_in_r²SCAN": {"repeat_A": [[3.5662, 0.0, 0.0]], "currents'_directions": {"[001]": [1.0, 0.0, 0.0]}, "atoms_A": [["Ti", 2.675, 3.725, 7.607], ["Ti", 0.892, 3.725, 5.297], ["Si", 2.675, 5.603, 5.685], ["Si", 2.675, 1.847, 5.685], ["Si", 0.892, 5.603, 7.219], ["Si", 0.892, 1.847, 7.219]], "their_moments_muB": [0.71, 0.71, -0.02, -0.02, -0.02, -0.02]}, "notes_on_the_results": {"doubts": ["It has moments in r²SCAN, unlike the bulk in these runs. r²SCAN tends to overestimate a metal's moments, so they may be too large or spurious."]}, "run_times": ["r²SCAN relaxation of a bulk crystal, in VASP, 2 runs (6 atoms): 96 to 441 s each on 16 vCPUs (AMD EPYC, Intel Xeon).", "r²SCAN bands of a bulk crystal, in VASP (6 atoms): 3,177 s on 32 vCPUs (Intel Xeon).", "PBEsol relaxation of a bulk crystal, in VASP, 2 runs (6 atoms): 54 to 194 s each on 16 vCPUs (AMD EPYC, Intel Xeon).", "PBEsol bands of a bulk crystal, in VASP (6 atoms): 1,319 s on 32 vCPUs (Intel Xeon).", "RPBE relaxation of a bulk crystal, in VASP, 2 runs (6 atoms): 70 to 260 s each on 16 vCPUs (AMD EPYC, Intel Xeon).", "RPBE bands of a bulk crystal, in VASP (6 atoms): 2,417 s on 32 vCPUs (AMD EPYC).", "PBEsol relaxation of a wire, in VASP, 2 runs (6 atoms): 50 to 70 s each on 16 vCPUs (AMD EPYC).", "r²SCAN relaxation of a wire, in VASP, 2 runs (6 atoms): 137 to 188 s each on 16 vCPUs (AMD EPYC).", "r²SCAN single point of a wire, in VASP, 5 runs (6 atoms): 126 to 182 s each on 16 vCPUs (AMD EPYC, Intel Xeon).", "r²SCAN bands of a wire, in VASP (6 atoms): 432 s on 16 vCPUs (AMD EPYC).", "r²SCAN single point of a bulk crystal, in VASP (6 atoms): 249 s on 16 vCPUs (AMD EPYC).", "PBEsol bands of a wire, in VASP (6 atoms): 360 s on 16 vCPUs (AMD EPYC).", "PBEsol single point of a wire, in VASP (6 atoms): 46 s on 16 vCPUs (Intel Xeon).", "PBEsol single point of a bulk crystal, in VASP (6 atoms): 103 s on 16 vCPUs (AMD EPYC).", "RPBE bands of a wire, in VASP (6 atoms): 664 s on 16 vCPUs (Intel Xeon).", "RPBE single point of a wire, in VASP (6 atoms): 39 s on 16 vCPUs (AMD EPYC).", "RPBE single point of a bulk crystal, in VASP (6 atoms): 110 s on 16 vCPUs (Intel Xeon)."]}